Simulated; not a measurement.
{"fragment": "cyclo[CH(SiH2)CHCHCHCH]", "formula": "SiC5H7", "face": "CsCl-type RuSi(110)", "about": "Part of a network of reactions for the thermal atomic layer deposition of RuSi on itself. The slab was cut from the crystal at rev-vdW-DF2's lattice (a = 2.931 Å), and is 6.3 Å thick, with its lowest 50% of atoms held and Ru and Si outermost. In rev-vdW-DF2 it had the lowest surface energy of 8 endings of 5 low-index faces that aren't polar, each in its smallest cell, at chemical potentials midway between those of the film's equilibria with its two neighbouring solids. In rev-vdW-DF2's tests of this slab with Cl, CO and an adatom, a finer k-mesh than the energies' moved an energy of adsorption by up to 0.03 eV (1.5%), a wider cell (where the site was the same) by 0.02 eV (1.1%), and more held layers by 0.04 eV (2.2%), where the percentages are of those energies' mean size. The film is taken to be this form of the crystal, though it may grow in another, or be amorphous.", "method": "Plane-wave PAW DFT. rev-vdW-DF2 made the structures and vibrations, from starts that learned potentials proposed, and r²SCAN+rVV10, optB88-vdW and RPBE are single points on those structures. optB88-vdW is close kin to rev-vdW-DF2, so their agreement shows little, and RPBE has no dispersion, so it binds large fragments too weakly. A star marks what is adsorbed. Each fragment is alone in its cell on a clean face, where a film that grows is crowded and rough. Energies are electronic, with no zero-point energy unless they say so. The slab is Ru32Si32, with its lowest 32 atoms held, in a cell of 0.97 nm² by 22.5 Å, with a dipole correction. Its k-mesh is 2×2 shifted for structures and 3×3 for energies, which are extrapolated from a Gaussian smearing of 0.2 eV. Each energy had a search for lower electronic states. rev-vdW-DF2's also tested for a magnet, and the other methods have spin only where it found one. Free molecules and solids were relaxed in rev-vdW-DF2 too, in cells and meshes of their own, and each method has one cutoff for them and the slab. Atoms count as bonded within 1.22 times the sum of their covalent radii plus 0.1 Å, and hollows of different stacking aren't told apart. Wavenumbers are with the slab held still, so by the reduced mass the stretch of a bond to one of its atoms is too low, by up to about half where that atom is much the lighter.", "search": "The learned potential PET-MAD relaxed 112 starts, which were made by docking it at random sites. It then tried 96 changes to the lowest. Another learned potential relaxed 144 more starts. DFT relaxed 2 of the proposed structures.", "known_errors": ["Against 9 binding energies of H, O and small molecules on Ru, Rh and Ir, derived from measurements, the mean absolute error was 0.33 eV (29% of the mean size) in rev-vdW-DF2, 0.49 (43%) in r²SCAN+rVV10, 0.33 (29%) in optB88-vdW and 0.29 (25%) in RPBE. In rev-vdW-DF2, all of them were too strong. RPBE's error is mostly that of NH₃ and two alkanes, which it binds too weakly or not at all. In rev-vdW-DF2, 7 differences between them of over 0.2 eV (0.61 on average) were 25% off, and 100% had the right sign. So rev-vdW-DF2 missed our pass mark (0.2 eV and 25%, with differences under 50% off and 85% right in sign). Trends between faces are barely tested. No measured case had a halogen, a precursor or a large ligand, or was on Mo or a compound.", "A random 75 early fragments were searched again, about three times as hard and from another seed. In rev-vdW-DF2 that found a state over 0.1 eV lower (3% of a mean formation energy) in 6 of them, by at most 0.8 eV. The larger ones among them had had about 50 to 65 starts on PET-MAD, where later ones have 112."], "first_starts_that_became_something_else_on_PET-MAD": {"[CH]1[CH][CH]2[SiH2][CH]2[CH]1*": 6, "cyclo[CH(SiH)CHCHCHCH]* + H*": 4, "cyclo[CCH(SiH2)CHCHCH]* + H*": 1}, "formation_energy_eV": {"reaction": "SiH4(g) + 5 CH4(g) → cyclo[CH(SiH2)CHCHCHCH]* + 8.5 H2(g)", "rev-vdW-DF2": 3.7, "r²SCAN+rVV10": 4.31, "optB88-vdW": 3.97, "RPBE": 5.99, "range": "2.29 eV, 51% of their mean size (0.61 eV without RPBE)", "signs": "agree"}, "in_rev-vdW-DF2": {"bonded": "Si to 2 Ru and 1 Si; H to 1 Ru; C to 1 Ru (×4)", "bonds_to_the_slab_Å": {"Si1–Ru(s)": [2.4, 2.57], "Si1–Si(s)": [2.65], "H3–Ru(s)": [1.75], "C6–Ru(s)": [2.34], "C8–Ru(s)": [2.28], "C10–Ru(s)": [2.27], "C12–Ru(s)": [2.35]}, "own_bonds_Å": {"Si1–H2": 1.5, "Si1–H3": 1.72, "Si1–C4": 1.96, "C4–C6": 1.52, "C6–C8": 1.42, "C8–C10": 1.49, "C4–C12": 1.52, "C10–C12": 1.42}, "bader_charge_e": -0.13, "bader_charges_e": {"Si1": 1.79, "C4": -0.59, "C6": -0.12, "C8": -0.12, "C10": -0.12, "C12": -0.12}, "work_function_eV": {"clean": 5.14, "with_it": 4.26}, "d_band_centre_of_the_bonded_atoms_when_clean_eV": -1.33, "largest_move_of_a_slab_atom_Å": 0.24, "wavenumbers_cm-1": "128 141 162 236 256 302 327 372 390 459 574 577 608 743 755 777 793 804 877 910 920 959 960 1037 1050 1061 1100 1148 1225 1296 1326 1376 1519 2081 2846 3082 3085 3095 3103", "poses_and_their_eV_above_it_on_the_structures_mesh": [["Si to 2 Ru and 1 Si; H to 1 Ru; C to 1 Ru (×4)", 0.0], ["Si to 2 Ru and 1 Si; H to 1 Ru; C to 1 Ru (×2)", 0.47]], "structure_Å": "Si1 0.00 0.00 1.90; H2 -0.75 0.38 3.15; H3 0.69 1.56 1.73; C4 1.57 -0.98 2.54; H5 1.46 -0.90 3.64; C6 1.67 -2.47 2.24; H7 0.91 -3.16 2.61; C8 3.04 -2.84 2.15; H9 3.44 -3.79 2.50; C10 3.86 -1.60 2.15; H11 4.89 -1.59 2.51; C12 2.98 -0.49 2.22; H13 3.30 0.49 2.59; Si(s) 1.36 -0.79 -0.23; Ru(s) 0.48 1.66 0.00; Ru(s) -1.14 -0.72 -0.08; Ru(s) 2.20 -3.11 0.04; Ru(s) 3.81 -0.75 0.04"}, "run_times": ["a search for a fragment's poses with the learned potential PET-MAD (77 atoms): 332 s on 16 vCPUs (Intel Xeon).", "relaxations with a learned potential, and not DFT (77 atoms): 26 s on one shared H100.", "rev-vdW-DF2 relaxation of a slab, 3 runs (64 to 77 atoms): 22 to 106 s each on 16 vCPUs (AMD EPYC, Intel Xeon).", "rev-vdW-DF2 single point on a slab, with a search for lower electronic states, 3 runs (64 to 77 atoms): 13 to 209 s each on 16 vCPUs (AMD EPYC).", "r²SCAN+rVV10 single point on a slab, with a search for lower electronic states, 2 runs (64 to 77 atoms): 57 to 86 s each on 16 vCPUs (AMD EPYC).", "optB88-vdW single point on a slab, with a search for lower electronic states, 2 runs (64 to 77 atoms): 25 to 55 s each on 16 vCPUs (AMD EPYC).", "RPBE single point on a slab, with a search for lower electronic states, 2 runs (64 to 77 atoms): 15 to 21 s each on 16 vCPUs (AMD EPYC).", "rev-vdW-DF2 force constants of an adsorbate by finite differences in the DFT code, 3 runs (77 atoms): 225 to 390 s each on 16 vCPUs (AMD EPYC)."]}